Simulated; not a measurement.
{"formula": "BiBO3", "space_group": "P2_1/c", "property": "band gap under pressure", "method": {"name": "r²SCAN, from cells of slightly less and more volume with the shape and atoms relaxed, at 0 K", "program": "dft", "known_error": "In our tests of r²SCAN on nine mostly stiff crystals without moments, the gap's dE/d ln V was on average 1.0 eV from the measured one and its dE/dP 7 meV per GPa, though a soft crystal's error per GPa can be many times that."}, "notes": ["The slopes leave out spin–orbit coupling, which can change them.", "The remaining notes are on the crystal's structure and ground state.", "With spin–orbit coupling a gap in r²SCAN is usually too narrow, so it needn't be nearer the real one than the gap without."], "caution": "Some of these results are doubtful; see the notes after them.", "structure": {"cell": {"a": 6.616, "b": 5.052, "c": 8.321, "beta": 109.25}, "sites": [["Bi", "4e", 0.2414, 0.2395, 0.1237], ["B", "4e", 0.2895, 0.7472, 0.8878], ["O", "4e", 0.1651, 0.6229, 0.4663], ["O", "4e", 0.2614, 0.0223, 0.363], ["O", "4e", 0.4296, 0.615, 0.3281]], "relaxed_in": "r²SCAN", "starting_structure": "a measured one from the Crystallography Open Database"}, "values": {"gap_slope_with_pressure_meV_per_GPa": null, "gap_slope_with_log_volume_eV": null, "least_direct_gap_slope_with_log_volume_eV": null, "hydrostatic_bulk_modulus_GPa": 60.7}, "ground_state": {"method": "r²SCAN", "program": "dft", "energy_above_hull_meV_per_atom": 0, "band_gap_eV": 3.69, "band_gap_with_spin_orbit_eV": 3.23, "magnetic_order": "none"}, "notes_on_the_results": {"notes": ["With 2% less and more volume (steps of 0.02 in ln V), and the shape and atoms relaxed, the pressure changes by +1.31 and −1.12 GPa, which is a bulk modulus of 60.7 GPa. Each 1% of volume changes a by 0.25%, b by 0.24% and c by 0.42%, and the angles too.", "The r²SCAN gap changes by −23 meV when squeezed and by −35 meV when stretched. Those make no single slope. The squeezed side alone gives a dE/d ln V of 1.15 eV and the stretched side −1.75, and neither counts as a result.", "The least direct gap changes by +48 meV when squeezed and by −35 meV when stretched. Those make no single slope. The squeezed side alone gives a dE/d ln V of −2.41 eV and the stretched side −1.75, and neither counts as a result.", "The remaining notes are on the crystal's structure and ground state.", "Without spin–orbit coupling, a wide gap in r²SCAN of an oxide of Bi is typically within about 10% of the measured edge of absorption."]}, "run_times": {"this_property": ["r²SCAN relaxation in a fixed cell, 7 runs (20 atoms, 150 k-points): from 11 s (1 step) to 35 s (7 steps) on 16 vCPUs (AMD EPYC), summing to 3.0 min.", "r²SCAN single point with band energies, 3 runs (20 atoms, 36 k-points): from 5 s (bands at 61 k-points) to 8 s (bands at 60 k-points) on 16 vCPUs (AMD EPYC), summing to 21 s.", "Together these used 54 vCPU-minutes."]}}